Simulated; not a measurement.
{"formula": "C17H20F2N4O3S", "space_group": "P1", "property": "orbital make-up of the electronic states", "method": {"name": "r²SCAN+rVV10, with Löwdin's projections of the states", "program": "our DFT code", "known_error": "In our tests on 61 crystals, our DFT code and VASP agreed within 0.05 eV on a centre and 1 point on a share nine times in ten, but another choice of orbitals often changes a share by 10 to 60% of itself, and typically moves a centre by 0.1 eV, or by 0.3 for an early metal's d and 0.7 for a metal's p."}, "notes": ["Our DFT code projects the states on free atoms' orbitals, made orthogonal by Löwdin's method, and our own script averages over energy, so counts and shares are approximate.", "A shell's centre is the mean energy of the middle 80% of its filled states, over all its element's atoms, and its marks are the means around their 10% and 90% points. Its count includes its share of the bonds, so a formally empty shell has one too.", "What a shell has below the lowest energy that is counted, as in the 2s bands of N, O and F, is left out, so its count can be short.", "Energies are from the valence-band top, and states are counted down to −12 eV. A shell may have gaps between its marks, so its centre is a mean and needn't be a level. Weight in a distant band can pull a mark far out, and the centre too.", "The shares of the highest filled and the lowest empty state are means over any states that are degenerate with them. Those within 0.3 eV can differ, since a flatter band nearby can outweigh that state.", "The rest of the states lies in shells that aren't named, such as most elements' outer s, or in no orbital, as between the atoms.", "The remaining notes are on the crystal's structure and ground state.", "In a crystal of molecules, the gap in r²SCAN+rVV10 was typically 35 to 45% narrower than by G₀W₀ in our tests."], "values": {"filled_shells": {"C 2p": {"electrons_per_atom": 2.7, "centre_eV": -5.72, "lower_mark_eV": -9.7, "upper_mark_eV": -2.0}, "H 1s": {"electrons_per_atom": 0.7, "centre_eV": -6.13, "lower_mark_eV": -10.0, "upper_mark_eV": -2.6}, "O 2p": {"electrons_per_atom": 4.6, "centre_eV": -4.58, "lower_mark_eV": -8.1, "upper_mark_eV": -2.4}, "N 2p": {"electrons_per_atom": 3.5, "centre_eV": -4.6, "lower_mark_eV": -9.4, "upper_mark_eV": -0.5}, "S 3p": {"electrons_per_atom": 1.4, "centre_eV": -7.9, "lower_mark_eV": -9.3, "upper_mark_eV": -5.5}, "F 2p": {"electrons_per_atom": 5.2, "centre_eV": -6.68, "lower_mark_eV": -9.8, "upper_mark_eV": -4.0}}, "shares_within_0.3_eV_of_the_valence_band_top_percent": {"N 2p": 62, "H 1s": 21, "C 2p": 8, "O 2p": 1, "the rest": 7}, "shares_within_0.3_eV_of_the_conduction_band_bottom_percent": {"C 2p": 81, "N 2p": 8, "H 1s": 2, "S 3p": 1, "O 2p": 1, "the rest": 7}, "shares_of_the_highest_filled_state_percent": {"N 2p": 62, "H 1s": 21, "C 2p": 9, "O 2p": 1, "the rest": 7}, "shares_of_the_lowest_empty_state_percent": {"C 2p": 81, "N 2p": 8, "H 1s": 2, "S 3p": 1, "O 2p": 1, "the rest": 7}}, "structure": {"cell": {"a": 5.895, "b": 6.609, "c": 11.601, "alpha": 90.75, "beta": 87.62, "gamma": 66.5}, "sites": [["C", "1a", 0, 0, 0], ["C", "1a", 0.014, 0.6205, 0.1362], ["C", "1a", 0.0721, 0.2619, 0.2635], ["C", "1a", 0.0976, 0.2699, 0.7395], ["C", "1a", 0.123, 0.4075, 0.1954], ["C", "1a", 0.1611, 0.5208, 0.6019], ["C", "1a", 0.1668, 0.14, 0.8471], ["C", "1a", 0.1949, 0.7652, 0.9807], ["C", "1a", 0.2129, 0.4064, 0.703], ["C", "1a", 0.3771, 0.3036, 0.1646], ["C", "1a", 0.3774, 0.9102, 0.8202], ["C", "1a", 0.4303, 0.7782, 0.9293], ["C", "1a", 0.4556, 0.4371, 0.083], ["C", "1a", 0.4893, 0.958, 0.4728], ["C", "1a", 0.8731, 0.3613, 0.5666], ["C", "1a", 0.9247, 0.2473, 0.6677], ["C", "1a", 0.9881, 0.4976, 0.5311], ["H", "1a", 0.0631, 0.088, 0.0636], ["H", "1a", 0.124, 0.6817, 0.9167], ["H", "1a", 0.2308, 0.2288, 0.9103], ["H", "1a", 0.2567, 0.6246, 0.5776], ["H", "1a", 0.3055, 0.8281, 0.7573], ["H", "1a", 0.3532, 0.1154, 0.5074], ["H", "1a", 0.4949, 0.3584, -0.0041], ["H", "1a", 0.5017, 0.8586, 0.9936], ["H", "1a", 0.5338, 0.8307, 0.5372], ["H", "1a", 0.5746, 0.6149, 0.9078], ["H", "1a", 0.5709, 0.006, 0.699], ["H", "1a", 0.6212, 0.4594, 0.1078], ["H", "1a", 0.6573, -0.0268, 0.4396], ["H", "1a", 0.683, 0.9852, 0.8264], ["H", "1a", 0.8316, 0.1417, 0.6916], ["H", "1a", 0.8227, 1.0017, 0.0323], ["H", "1a", 0.8981, 0.6084, 0.066], ["H", "1a", 0.8985, 0.7606, 0.1923], ["H", "1a", 0.9063, 0.2624, 0.3065], ["H", "1a", 0.9479, 0.5805, 0.45], ["O", "1a", 0.1253, 0.8707, 0.3947], ["O", "1a", 0.5509, 0.6781, 0.3031], ["O", "1a", 0.9523, 0.1159, 0.8947], ["N", "1a", 0.2369, 0.6502, 0.0888], ["N", "1a", 0.2952, 0.0805, 0.2673], ["N", "1a", 0.4872, 0.1068, 0.208], ["N", "1a", 0.606, 0.9138, 0.7705], ["S", "1a", 0.3617, 0.869, 0.358], ["F", "1a", 0.3875, 0.4267, 0.7689], ["F", "1a", 0.7028, 0.3372, 0.4993]], "relaxed_in": "r²SCAN+rVV10", "starting_structure": "a measured one from the Crystallography Open Database"}, "ground_state": {"method": "r²SCAN+rVV10", "program": "our DFT code", "energy_above_hull_meV_per_atom": 305, "magnetic_order": "none"}, "notes_on_the_results": {"notes": ["The remaining notes are on the crystal's structure and ground state.", "Its volume ends 6% smaller than in the measured structure from which it began. The calculation leaves out thermal and zero-point expansion."]}, "run_times": {"this_property": ["Our DFT code, r²SCAN+rVV10 single point with density of states (47 atoms, 60 k-points, 495-point k-mesh for the density of states): 2.5 min on 16 vCPUs (AMD EPYC)."]}}